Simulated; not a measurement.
{"formula": "HgCd4S5", "space_group": "R3m", "property": "a calculation that gave no result", "of": {"calculation": "a switching path"}, "method": {"name": "a switching path, for the crystal as relaxed in r²SCAN+rVV10", "program": "The DFT code for the ground state"}, "notes": ["The remaining notes are on the crystal's structure and ground state.", "Without spin–orbit coupling, a narrow gap in r²SCAN+rVV10 of a compound of Sb, Te, Hg or Tl can be too wide as well as too narrow."], "structure": {"cell": {"a": 4.144, "c": 50.699}, "sites": [["Hg", "3a", 0, 0, 0], ["Cd", "3a", 0, 0, 0.1997], ["Cd", "3a", 0, 0, 0.3999], ["Cd", "3a", 0, 0, 0.5995], ["Cd", "3a", 0, 0, 0.7999], ["S", "3a", 0, 0, 0.0503], ["S", "3a", 0, 0, 0.2497], ["S", "3a", 0, 0, 0.45], ["S", "3a", 0, 0, 0.6494], ["S", "3a", 0, 0, 0.8499]], "relaxed_in": "r²SCAN+rVV10", "starting_structure": "a calculated one from the Alexandria database"}, "ground_state": {"method": "r²SCAN+rVV10", "program": "dft", "energy_above_hull_meV_per_atom": 12, "magnetic_order": "none"}, "notes_on_the_results": {"notes": ["The polarisation would be the change from a reference, a non-polar structure halfway to the reversed crystal, and each one that DFT was given couldn't be relaxed, or changed too far as it relaxed. The search found only far references, which take a large shear, or a shift of over 1.2 Å for some atom or 0.56 Å as a root mean square. A real crystal may well not switch by so long a route. Of three far references that were found, DFT was given only the nearest two."]}, "run_times": {"this_calculation": ["The learned potential PET-OMat, screening of polarisation-switching paths (10 atoms, 3 paths): 20 s on 4 vCPUs (Intel Xeon).", "r²SCAN+rVV10 relaxation, 4 runs (10 atoms): from 10 s (84 k-points, 2 steps) to 22 s (96 k-points, 15 steps) on 16 vCPUs (AMD EPYC), summing to 71 s.", "r²SCAN+rVV10 relaxation, unconverged (10 atoms, 84 k-points, 30 steps): 44 s on 16 vCPUs (AMD EPYC).", "r²SCAN+rVV10 single point (10 atoms, 176 k-points): 8 s on 16 vCPUs (AMD EPYC).", "Together these used 34 vCPU-minutes."]}}